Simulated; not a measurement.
{"formula": "ZrRu4Zn2Ge", "space_group": "P4/mmm", "property": "Bader charges", "method": {"name": "r²SCAN, with Bader's analysis of the density", "program": "our DFT code", "known_error": "In our tests on over 100 crystals, our DFT code's and VASP's mean charges of an element differed by 0.01 e in the median, and by about 0.3 e at most, in perchlorates, where our DFT code's match a calculation with all the electrons."}, "notes": ["Sites are numbered by element in the order of the structure's list, and are given only where an element's atoms differ by 0.05 e or more.", "A Bader charge is not an oxidation state: in a salt it's usually smaller, and in an alloy it also counts how the atoms share the space.", "Our own script averages the atoms' charges, and gives any maximum of the density on a bond between two like atoms of a non-metal or metalloid to those atoms.", "Electrons between the atoms, as in an electride, count as an atom's unless the density has a maximum there."], "caution": "The crystal's structure or ground state is in some doubt; see the notes after the results.", "structure": {"cell": {"a": 4.316, "c": 6.167}, "sites": [["Zr", "1a", 0, 0, 0], ["Ru", "4i", 0, 0.5, 0.2707], ["Zn", "1b", 0, 0, 0.5], ["Zn", "1c", 0.5, 0.5, 0], ["Ge", "1d", 0.5, 0.5, 0.5]], "relaxed_in": "r²SCAN", "starting_structure": "a calculated one from the Open Quantum Materials Database"}, "values": {"mean_charges_e": {"Zr": 1.61, "Ru": -0.58, "Zn": 0.26, "Ge": 0.21}, "charges_of_unlike_sites_e": {"Zn1": 0.37, "Zn2": 0.15}, "mean_basin_volumes_Å3": {"Zr": 12.1, "Ru": 16.9, "Zn": 11.3, "Ge": 12.8}}, "ground_state": {"method": "r²SCAN", "program": "our DFT code", "energy_above_hull_meV_per_atom": 98, "magnetic_order": "ferromagnetic", "kind_of_order_is_decided_in_this_method": false}, "notes_on_the_results": {"notes": ["The remaining notes are on the crystal's structure and ground state.", "The magnetic order is undecided, since the lowest states are too close to rank with confidence. DFT often gives a metal weak moments that the real one lacks, so this one's may not be real."]}, "run_times": {"this_property": ["Our DFT code, r²SCAN single point with Bader charges (8 atoms, 768 k-points, spin-polarised): 92 s on 4 vCPUs (Intel Xeon)."]}}